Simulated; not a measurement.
{"formula": "Cu3Ni4ZrO12", "space_group": "Im-3", "property": "band gap", "method": {"name": "HSE06, without phonons or spin–orbit coupling", "program": "dft", "known_error": "In our tests HSE06 and r²SCAN disagreed on which magnets are half-metals, as on Co₂MnSi and Co₂FeSi, and we have no test of one spin's gap against measurement."}, "notes": ["HSE06 exaggerates a metal's splitting of the spins, and can make a half-metal of one that really has no such gap, or no moments.", "The calculation keeps the crystal's symmetry, so it could miss a gap that needs orbitals or charges to order, or atoms to pair.", "The remaining notes are on the crystal's structure and ground state.", "r²SCAN binds monovalent Cu in oxides too weakly against divalent Cu and the metal, by about 0.1 eV for each Cu atom in our test against measurement. So it makes Cu₂O unstable against CuO and Cu, though the real one is stable.", "r²SCAN+U can choose the wrong magnetic order, or give one to a crystal that really has none."], "caution": "The crystal's structure or ground state is in some doubt; see the notes after the results.", "values": {"band_gap_eV": 0.0, "gap_of_one_spin_eV": 3.07, "sizes_of_the_largest_moments_within_atomic_spheres_μB": {"Ni": 1.21, "Cu": 0.24}}, "structure": {"cell": {"a": 7.162}, "sites": [["Cu", "6b", 0, 0.5, 0.5], ["Ni", "8c", 0.25, 0.25, 0.25], ["Zr", "2a", 0, 0, 0], ["O", "24g", 0, 0.1654, 0.2993]], "relaxed_in": "r²SCAN+U (U = 2.4 eV on Ni)", "starting_structure": "a calculated one from the Open Quantum Materials Database"}, "ground_state": {"method": "r²SCAN+U", "program": "dft", "energy_above_hull_meV_per_atom": 67, "band_gap_eV": 0.0, "magnetic_order": "ferromagnetic"}, "notes_on_the_results": {"notes": ["The valence and conduction bands overlap, by at least 0.28 eV.", "It is a half-metal in HSE06: the minority spin has a gap of 3.07 eV, with the Fermi level about 1.6 eV above the gap's lower edge.", "In r²SCAN+U it is a half-metal too.", "The remaining notes are on the crystal's structure and ground state.", "The Ni ions lie on a symmetry axis and, by a rough count from the net moment, may have their d level partly filled, and no run started from a Jahn–Teller distortion that alternates from ion to ion. So r²SCAN+U could have missed a gap that needs such a distortion, or an order of the orbitals or charges.", "The crystal comes out as a metal with its U, which suits insulators: a U favours moments, and an order of charges or orbitals that would open a gap can be missed."]}, "run_times": {"this_property": ["HSE06 single point with band energies, 2 runs (20 atoms, 5×5×5 k-mesh, bands at 10 k-points, spin-polarised): 1.9 to 2.2 min each on 16 vCPUs (AMD EPYC).", "PBEsol+U single point, 6 runs (20 atoms, 3×3×3 k-mesh, spin-polarised): 8 to 32 s each on 4 vCPUs (AMD EPYC), summing to 84 s.", "PBEsol+U search for the lowest filling of the orbitals (20 atoms, 3×3×3 k-mesh, spin-polarised, light settings): 11 s on 4 vCPUs (AMD EPYC).", "Together these used 72 vCPU-minutes."]}}